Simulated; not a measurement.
{"subject": "A step of wet etching: the Si–Si bond of Si(SiH₃)F₂–SiH₃, attacked in water by H₂O₂ with NH₃, as an oxidant, with 3 further water molecules", "context": "The cluster is a free molecule that stands for one site of silicon, with no lattice to hold it. The etchant is met in the SC-1 clean. Clusters and etchants are crossed systematically, so this needn't be a workable etch, and one step's rate isn't a film's etch rate.", "cluster_smiles": "F[Si:1](F)([SiH3])[SiH3:2]", "etchant_smiles": "[OH:3][OH:4].N", "numbered_atoms": "1 is the centre, 2 leaves it, and 3 or an atom like it attacks, and parts from 4. Protons on N, O, S and halogens are free to move, so the names are of the starting forms.", "total_charge": 0, "method": {"search": "A learned potential (OrbMol-v2), with a correction for the solvent that we fitted to DFT, searched at random for the complexes, intermediates and saddles, with protons passing directly or by way of the other molecules. It kept only paths on which the named etchant breaks the named bond, though a water may bind the centre too, and which leave the cluster's other bonds whole. So an attack by another of the molecules, on another bond or on a capping group may be faster. Most of that search ran on a quicker network that we taught to copy the potential, which then refined the lowest. All structures are closed shells, so no path by way of radicals, or of the solid's own electrons and holes, was searched.", "structures_and_vibrations": "B3LYP-D4 in PySCF, in a C-PCM continuum of water with SMD's radii (but at least 2 Å for metals), then converged the lowest candidates, followed each saddle downhill to both its ends by relaxations in short steps, and gave the vibrations, by differences of its forces. Its basis is def2-SVP on H to F, and def2-TZVP on heavier atoms without the main groups' f functions, with diffuse functions on N, chalcogens and halogens. Every structure, vibration and energy here is from DFT or beyond. ", "energies": "Final energies are single points by PySCF, in the def2-TZVPD basis with density fitting, in SMD's continuum of water at 25 °C, with SMD18's radii for Br and I and at least 2 Å for each metal. Elements past Kr have def2's scalar-relativistic core potentials, and there is no other relativity, no spin–orbit coupling and no counterpoise correction. The second continuum is C-PCM, with 1.2 times the van der Waals radii (1.32 Å for H, and at least 2.4 Å for metals) and no surface tensions. The values in a vacuum are on the same structures. There most ions with two or more negative charges don't bind their last electrons, which only the basis holds in. CCSD(T) is a composite estimate of its basis limit in a vacuum, with ωB97M-V's solvation energy added: Hartree–Fock in quadruple zeta, MP2's correlation extrapolated from triple and quadruple zeta (both by PySCF), and Psi4's DLPNO-CCSD(T) less its local MP2 in triple zeta, with its normal cut-offs, but for a tight one on pairs and looser ones on triples. The bases are jun-cc-pV(n+d)Z for H, B to F and Al to Cl, cc-pwCVnZ for the d block, and aug-cc-pwCVnZ less its highest diffuse shell for the heavier p block, with core potentials from Cu on. The d block's outer cores and the heavier p block's d shells are correlated, and other cores are frozen. On 14 small reactions of ours, the local approximation was 0.014 eV (0.6% of their mean size) from canonical CCSD(T) on average, and at most 0.04 eV (3%), and bound every complex a little too weakly.", "charges_and_bond_orders": "Charges, Wiberg's bond orders (both in intrinsic atomic orbitals) and frontier levels are ωB97M-V's in SMD. Atoms are numbered by their lines in that point's own structure, and angles are in degrees.", "free_energies": "A free energy adds to each method's energy the zero-point and thermal terms of a rigid rotor and harmonic oscillator, with Grimme's free-rotor entropy for soft modes, at 1 mol/L. Each state is the lowest arrangement that was found for it, with no symmetry number or entropy of conformers, so values are for one bond. Changes of conformer and of hydrogen bonds, the moves of protons away from an intermediate's centre or within the reactants' and products' complexes, and a metal's uptake of water are all taken to be fast.", "barriers_and_rates": "The barrier is the largest rise in free energy along the path, from the separate reactants, their complex, or any intermediate that is reached before that rise's top. B3LYP-D4, with estimated thermal terms, judges which minima off the path are so reached. But where such a minimum seemed deep enough to raise the barrier, and its way in lay within about 30 kJ/mol of that top, ωB97M-V at 25 °C settles it for all methods. Every method's barrier is along the path that is lowest by ωB97M-V, which needn't be its own lowest. Rates are Eyring's, with no tunnelling or recrossing. The continuum is that of pure water at 25 °C at every temperature, which is a rough stand-in for a hot or concentrated bath, and its own entropy is counted in the energy. Bringing molecules together costs a gas's entropy here, so a barrier from the separate reactants probably grows too fast with temperature, by roughly 15 kJ/mol in 100 K, and these rates give no reliable activation energy."}, "known_errors": "These calculations missed their check against measurements, in every method. On 31 measured rates of molecules in water, ωB97M-V's barriers are 13 kJ/mol (17%) off on average, which is over a hundredfold in rate. It orders 49 of 53 clearly different pairs of molecules' rates rightly, but its differences are about as far off as the measured ones are large. Against 19 etch rates of Si, Ge and their compounds, each taken as one site's barrier, it's 27 kJ/mol (30%) off, and orders only 16 of 21 clear pairs rightly, so it doesn't predict selectivities. Its 22 activation energies are 30 kJ/mol (51%) too low on average. No molecule tested an oxidation, fluoride's attack on Si, or any bond of Si or Ge but Si–O, and nothing tested HfO₂, ZrO₂, a low-k film or any III–V compound but AlN. For Si–Si and Si–H bonds, ωB97M-V's barriers are 4 kJ/mol (5%) off on average against five etch rates of silicon, in baths with no oxidant. In our oxidations by peroxides, ωB97M-V is on average 14 kJ/mol (about 12% of the barrier) above CCSD(T) at 100 highest saddles whose O–O is over 1.7 Å, by up to 49, but on average level with it at 292 shorter ones. So a barrier with a long O–O is probably too high, and its choice between two mechanisms with unlike O–O lengths is unreliable. The products' complex is the lowest oxidised form that was found, which may lie further steps beyond the last saddle. In our own tests, three new searches in place of the one, with an earlier and less thorough way of following them up, moved 102 barriers by 4 kJ/mol (6%) on average, 13 of them by over 10, and by at most 26. Converging and vibrating the structures again in a triple-zeta basis on every atom moved 21 smaller cases' barriers by 1.2 kJ/mol (1.4%) on average, and by at most 4. The forces leave out the grid's response. Adding it, on a finer grid, moved 34 structures' free energies by 0.3 kJ/mol on average (0.4% of a typical barrier), and by at most 3.", "separate_reactants": {"about": "The zero of every level is the cluster alone at 1 mol/L, and the etchant together with its waters at 1 mol/L, each in the continuum. That leaves out the coming together of NH₃ and H₂O₂ from a dilute bath, whose free energy is +3 kJ/mol by ωB97M-V at 1 mol/L, from three waters round each.", "cluster": {"centre": "Si2", "centre's_charge": 1.17, "centre's_neighbours": [{"atoms": "Si2–Si5", "group": "SiH₃, which leaves", "length_ang": 2.356, "bond_order": 0.94, "charge": 0.35}, {"atoms": "Si2–F1", "group": "F", "length_ang": 1.63, "bond_order": 0.62, "charge": -0.58, "hydrogen_bonds_accepted": 0, "angle_from_the_leaving_atom": 108}, {"atoms": "Si2–F3", "group": "F", "length_ang": 1.63, "bond_order": 0.62, "charge": -0.58, "hydrogen_bonds_accepted": 0, "angle_from_the_leaving_atom": 108}, {"atoms": "Si2–Si4", "group": "SiH₃", "length_ang": 2.356, "bond_order": 0.94, "charge": 0.35, "angle_from_the_leaving_atom": 120}], "highest_filled_eV": -9.652, "lowest_empty_eV": 0.825}, "etchant_with_its_waters": {"molecules": "H₂O₂ + NH₃ + 3 H₂O", "highest_filled_eV": -10.094}}, "mechanism": "oxidation in several steps", "lowest_path_found": [{"point": "the reactants' complex", "molecules": "Si₃H₆F₂ + H₂O₂ + NH₃ + 3 H₂O", "free_energy_at_25_C_kJ_per_mol": {"ωB97M-V": 19.9, "PBE0-D3(BJ)": 24.7, "r²SCAN-D4": 20.7, "LC-ωPBE-D3(BJ)": 22.8, "ωB97M-V in C-PCM": 20.7}, "energy_without_thermal_terms_by_ωB97M-V_kJ_per_mol": -33.8, "centre": "Si2", "centre's_charge": 1.15, "centre's_neighbours": [{"atoms": "Si2–Si5", "group": "SiH₃, which leaves", "length_ang": 2.353, "bond_order": 0.94, "charge": 0.35}, {"atoms": "Si2–F1", "group": "F", "length_ang": 1.648, "bond_order": 0.58, "charge": -0.6, "hydrogen_bonds_accepted": 0, "angle_from_the_leaving_atom": 105}, {"atoms": "Si2–F3", "group": "F", "length_ang": 1.634, "bond_order": 0.61, "charge": -0.59, "hydrogen_bonds_accepted": 0, "angle_from_the_leaving_atom": 110}, {"atoms": "Si2–Si4", "group": "SiH₃", "length_ang": 2.351, "bond_order": 0.94, "charge": 0.35, "angle_from_the_leaving_atom": 123}], "imaginary_modes_counted_as_real_per_cm": ["12i"]}, {"point": "saddle 1", "what": "Between the two ends of its descents, Si2–O6 forms and H18 moves from O6 to N8.", "unstable_mode_per_cm": "141i", "that_mode_mostly_changes": ["N8–H18", "Si2–O6", "O6–H18"], "free_energy_at_25_C_kJ_per_mol": {"ωB97M-V": 21.6, "PBE0-D3(BJ)": 24.5, "r²SCAN-D4": 16.3, "LC-ωPBE-D3(BJ)": 22.9, "ωB97M-V in C-PCM": 25.0}, "energy_without_thermal_terms_by_ωB97M-V_kJ_per_mol": -33.1, "centre": "Si2", "centre's_charge": 1.15, "centre's_neighbours": [{"atoms": "Si2–Si5", "group": "SiH₃, which leaves", "length_ang": 2.344, "bond_order": 0.94, "charge": 0.34}, {"atoms": "Si2–F1", "group": "F", "length_ang": 1.635, "bond_order": 0.61, "charge": -0.59, "hydrogen_bonds_accepted": 0, "angle_from_the_leaving_atom": 115}, {"atoms": "Si2–F3", "group": "F", "length_ang": 1.671, "bond_order": 0.54, "charge": -0.62, "hydrogen_bonds_accepted": 0, "angle_from_the_leaving_atom": 101}, {"atoms": "Si2–Si4", "group": "SiH₃", "length_ang": 2.35, "bond_order": 0.93, "charge": 0.35, "angle_from_the_leaving_atom": 124}, {"atoms": "Si2–O6", "group": "OH(O)", "length_ang": 2.301, "bond_order": 0.2, "charge": -0.45, "hydrogen_bonds_accepted": 0, "angle_from_the_leaving_atom": 82}], "other_changing_bonds": [{"atoms": "O6–H18", "length_ang": 1.112, "bond_order": 0.53}, {"atoms": "N8–H18", "length_ang": 1.424, "bond_order": 0.33}]}, {"point": "intermediate 1", "what": "an adduct", "molecules": "Si₃H₇O₂F₂⁻ + NH₄⁺ + 3 H₂O", "free_energy_at_25_C_kJ_per_mol": {"ωB97M-V": -11.9, "PBE0-D3(BJ)": -6.1, "r²SCAN-D4": -16.4, "LC-ωPBE-D3(BJ)": -8.1, "ωB97M-V in C-PCM": -6.4}, "energy_without_thermal_terms_by_ωB97M-V_kJ_per_mol": -81.9, "centre": "Si2", "centre's_charge": 1.19, "centre's_neighbours": [{"atoms": "Si2–Si5", "group": "SiH₃, which leaves", "length_ang": 2.369, "bond_order": 0.89, "charge": 0.29}, {"atoms": "Si2–F1", "group": "F", "length_ang": 1.743, "bond_order": 0.45, "charge": -0.66, "hydrogen_bonds_accepted": 0, "angle_from_the_leaving_atom": 89}, {"atoms": "Si2–F3", "group": "F", "length_ang": 1.663, "bond_order": 0.57, "charge": -0.61, "hydrogen_bonds_accepted": 0, "angle_from_the_leaving_atom": 118}, {"atoms": "Si2–Si4", "group": "SiH₃", "length_ang": 2.36, "bond_order": 0.91, "charge": 0.3, "angle_from_the_leaving_atom": 127}, {"atoms": "Si2–O7", "group": "O(O)", "length_ang": 1.831, "bond_order": 0.48, "charge": -0.53, "hydrogen_bonds_accepted": 2, "angle_from_the_leaving_atom": 87}]}, {"point": "saddle 2", "what": "Between the two ends of its descents, Si5–O7 forms, Si2–Si5 breaks and O6–O7 breaks.", "unstable_mode_per_cm": "423i", "that_mode_mostly_changes": ["O6–O7", "Si5–O7"], "free_energy_at_25_C_kJ_per_mol": {"ωB97M-V": 21.7, "PBE0-D3(BJ)": 11.9, "r²SCAN-D4": -22.9, "LC-ωPBE-D3(BJ)": 41.9, "ωB97M-V in C-PCM": 28.1}, "energy_without_thermal_terms_by_ωB97M-V_kJ_per_mol": -42.8, "centre": "Si2", "centre's_charge": 1.3, "centre's_neighbours": [{"atoms": "Si2–Si5", "group": "SiH₃, which leaves", "length_ang": 2.464, "bond_order": 0.67, "charge": 0.27}, {"atoms": "Si2–F1", "group": "F", "length_ang": 1.702, "bond_order": 0.49, "charge": -0.62, "hydrogen_bonds_accepted": 0, "angle_from_the_leaving_atom": 168}, {"atoms": "Si2–F3", "group": "F", "length_ang": 1.667, "bond_order": 0.55, "charge": -0.59, "hydrogen_bonds_accepted": 1, "angle_from_the_leaving_atom": 92}, {"atoms": "Si2–Si4", "group": "SiH₃", "length_ang": 2.366, "bond_order": 0.88, "charge": 0.29, "angle_from_the_leaving_atom": 96}, {"atoms": "Si2–O7", "group": "O(O)", "length_ang": 1.694, "bond_order": 0.69, "charge": -0.57, "hydrogen_bonds_accepted": 1, "angle_from_the_leaving_atom": 75}], "other_changing_bonds": [{"atoms": "Si5–O7", "length_ang": 2.606, "bond_order": 0.14}, {"atoms": "O6–O7", "length_ang": 1.637, "bond_order": 0.79}]}, {"point": "the products' complex", "molecules": "Si₃H₇O₂F₂⁻ + NH₄⁺ + 3 H₂O", "free_energy_at_25_C_kJ_per_mol": {"ωB97M-V": -565.2, "PBE0-D3(BJ)": -532.3, "r²SCAN-D4": -554.3, "LC-ωPBE-D3(BJ)": -552.1, "ωB97M-V in C-PCM": -562.1}, "energy_without_thermal_terms_by_ωB97M-V_kJ_per_mol": -645.7, "centre": "Si2", "centre's_charge": 1.59, "centre's_neighbours": [{"atoms": "Si2–Si5", "group": "SiH₃(O), which leaves", "length_ang": 3.041, "bond_order": 0, "charge": 1.01}, {"atoms": "Si2–F1", "group": "F", "length_ang": 1.77, "bond_order": 0.43, "charge": -0.65, "hydrogen_bonds_accepted": 0}, {"atoms": "Si2–F3", "group": "F", "length_ang": 1.714, "bond_order": 0.48, "charge": -0.65, "hydrogen_bonds_accepted": 0}, {"atoms": "Si2–Si4", "group": "SiH₃", "length_ang": 2.348, "bond_order": 0.88, "charge": 0.28}, {"atoms": "Si2–O6", "group": "O(Si)", "length_ang": 1.69, "bond_order": 0.65, "charge": -1.0, "hydrogen_bonds_accepted": 1}, {"atoms": "Si2–O7", "group": "OH", "length_ang": 1.689, "bond_order": 0.69, "charge": -0.88, "hydrogen_bonds_accepted": 1}]}], "barrier": {"at_25_C_kJ_per_mol": {"ωB97M-V": 33.6, "PBE0-D3(BJ)": 24.7, "r²SCAN-D4": 20.7, "LC-ωPBE-D3(BJ)": 50.0, "ωB97M-V in C-PCM": 34.5}, "range_over_the_methods_kJ_per_mol": 29.3, "that_range_as_percent_of_ωB97M-V's_barrier": 87, "by_ωB97M-V_it_runs": "from intermediate 1 to saddle 2", "its_parts_by_ωB97M-V_kJ_per_mol": {"energy_in_a_vacuum": 6.4, "the_continuum": 32.7, "zero_point_energy": -6.2, "thermal_enthalpy": -0.1, "minus_T_times_entropy": 0.9}, "the_same_rise_by_the_structures'_B3LYP-D4_kJ_per_mol": 20.8}, "rates": [{"celsius": 25, "barrier_by_ωB97M-V_kJ_per_mol": 33.6, "log10_of_the_rate_per_second_with_1_mol_per_L_of_etchant_with_its_parts_together": {"ωB97M-V": 6.9, "PBE0-D3(BJ)": 8.5, "r²SCAN-D4": 9.2, "LC-ωPBE-D3(BJ)": 4.0, "ωB97M-V in C-PCM": 6.7}}, {"celsius": 80, "barrier_by_ωB97M-V_kJ_per_mol": 33.8, "log10_of_the_rate_per_second_with_1_mol_per_L_of_etchant_with_its_parts_together": {"ωB97M-V": 7.9, "PBE0-D3(BJ)": 7.7, "r²SCAN-D4": 8.5, "LC-ωPBE-D3(BJ)": 5.1, "ωB97M-V in C-PCM": 7.1}}], "net_reaction": {"about": "That bond's reaction with the neutral reagent, between separate molecules in the continuum with no explicit water, each at 1 mol/L but for water, which is pure. The path's own products may differ from these, as by taking up water. Against eight measured equilibria, ωB97M-V's net reactions are 28 kJ/mol (109%) too favourable for the four in which HF replaces a borate's OH, and 6 (47%) off on average for the rest.", "smiles": "F[Si](F)([SiH3])[SiH3] + OO >> F[Si](F)([SiH3])O[SiH3] + O", "free_energy_at_25_C_kJ_per_mol": {"ωB97M-V": -549.8, "PBE0-D3(BJ)": -523.6, "r²SCAN-D4": -539.0, "LC-ωPBE-D3(BJ)": -538.9, "CCSD(T)": -560.7, "ωB97M-V in C-PCM": -552.3}, "energy_without_thermal_terms_by_ωB97M-V_kJ_per_mol": -565.6}, "starts_in_the_search": 5450, "series": ["Si–SiH₃, with F or SiH₃ on the centre, in which what changes is the number of SiH₃ groups on the centre", "Si(SiH₃)–SiH₃, with H or F on the centre, in which what changes is the number of F groups on the centre", "Si(SiH₃)–SiH₃, with OH or F on the centre, in which what changes is the number of F groups on the centre", "MF₂ with two M′H₃ groups, one of which leaves, in which what changes is the elements M and M′", "Si(SiH₃)F₂–SiH₃ with each etchant"], "structures_ang": {"the separate cluster": ["F 0.910 0.989 1.767", "Si 0.670 0.075 0.439", "F 2.112 -0.649 0.212", "Si 0.292 1.518 -1.384", "Si -0.909 -1.588 0.980", "H 1.452 2.432 -1.536", "H -0.944 2.298 -1.127", "H 0.124 0.700 -2.611", "H -2.196 -0.929 1.316", "H -0.420 -2.374 2.141", "H -1.090 -2.474 -0.197"], "the reactants' complex": ["F 3.200 -0.962 2.703", "Si 1.904 -0.471 1.811", "F 2.234 1.125 1.698", "Si 2.173 -1.509 -0.282", "Si 0.045 -0.830 3.208", "O -0.090 0.515 0.464", "O -1.144 -0.259 -0.129", "N -3.245 0.747 1.101", "O -0.879 -0.911 -2.778", "O 0.920 0.953 -3.614", "O 0.557 2.352 -1.309", "H 3.377 -2.383 -0.266", "H 0.988 -2.346 -0.584", "H 2.342 -0.479 -1.336", "H 0.476 -1.514 4.456", "H -0.951 -1.687 2.521", "H -0.578 0.469 3.564", "H 0.128 1.210 -0.231", "H -1.992 0.134 0.326", "H -3.914 1.218 0.488", "H -3.764 0.024 1.607", "H -2.946 1.435 1.798", "H -0.537 -1.818 -2.781", "H -0.973 -0.679 -1.822", "H 0.309 0.211 -3.371", "H 1.808 0.565 -3.588", "H 0.710 1.902 -2.182", "H -0.157 2.988 -1.471"], "saddle 1": ["F 0.379 0.680 1.716", "Si -0.151 1.750 0.599", "F -0.338 3.039 1.644", "Si 1.577 2.556 -0.776", "Si -2.357 1.412 -0.119", "O 0.234 -0.024 -0.817", "O -0.089 -1.354 -0.372", "N -0.507 -0.116 -3.239", "O 1.022 -2.681 3.077", "O 2.211 -2.221 0.656", "O -1.418 -1.978 2.006", "H 1.269 2.319 -2.209", "H 1.776 4.017 -0.577", "H 2.846 1.859 -0.438", "H -2.772 -0.003 0.046", "H -3.321 2.278 0.611", "H -2.424 1.757 -1.564", "H -0.086 -0.044 -1.881", "H 0.801 -1.683 -0.047", "H -0.624 0.820 -3.636", "H -1.404 -0.600 -3.333", "H 0.169 -0.612 -3.826", "H 0.113 -2.405 2.801", "H 1.274 -2.060 3.776", "H 1.888 -2.372 1.582", "H 2.845 -1.491 0.724", "H -1.058 -1.617 1.164", "H -1.855 -1.226 2.433"], "intermediate 1": ["F 0.321 -3.897 -1.058", "Si 0.334 -2.176 -0.781", "F 1.832 -2.076 -1.496", "Si -1.485 -1.853 -2.249", "Si 0.223 -2.611 1.545", "O 0.515 0.443 -1.527", "O 0.410 -0.401 -0.338", "N 2.123 1.097 1.231", "O 1.114 3.644 0.582", "O -1.062 2.544 -0.685", "O -1.765 0.610 1.081", "H -2.293 -0.641 -1.945", "H -1.040 -1.744 -3.670", "H -2.420 -3.014 -2.199", "H -1.113 -3.181 1.881", "H 1.236 -3.642 1.912", "H 0.438 -1.443 2.443", "H -0.087 1.197 -1.303", "H 1.521 0.436 0.679", "H 3.102 1.001 0.942", "H 2.047 0.878 2.230", "H 1.796 2.079 1.057", "H 0.280 3.372 0.130", "H 0.831 4.187 1.333", "H -1.539 1.983 -0.025", "H -1.739 2.958 -1.241", "H -2.555 0.098 0.853", "H -1.025 0.153 0.619"], "saddle 2": ["F 0.433 -1.325 -2.420", "Si -0.764 -0.490 -1.543", "F -1.058 -1.833 -0.601", "Si -2.150 -0.286 -3.449", "Si -2.111 0.956 -0.070", "O 1.853 0.708 -1.545", "O 0.314 0.693 -0.987", "N 0.381 -0.042 3.165", "O 0.883 -2.234 1.501", "O 2.992 -0.838 0.427", "O 1.251 1.943 1.369", "H -1.463 0.553 -4.470", "H -3.449 0.366 -3.132", "H -2.437 -1.611 -4.066", "H -1.678 1.105 1.347", "H -2.299 2.326 -0.628", "H -3.470 0.331 -0.028", "H 1.780 0.012 -2.228", "H 0.184 -2.242 0.824", "H -0.606 0.073 3.418", "H 0.944 -0.093 4.021", "H 0.690 0.771 2.579", "H 0.505 -0.921 2.601", "H 2.617 -0.235 -0.262", "H 1.652 -1.786 1.064", "H 3.299 -0.248 1.131", "H 0.908 1.550 0.538", "H 0.799 2.797 1.445"], "the products' complex": ["F -2.628 -1.184 -0.804", "Si -1.058 -1.242 0.011", "F 0.450 -1.292 0.825", "Si -1.201 -3.579 -0.160", "Si -1.057 0.289 -2.616", "O -0.375 -0.339 -1.243", "O -1.699 -0.354 1.298", "N 2.238 0.532 2.054", "O -0.244 1.814 2.215", "O 2.038 0.873 -0.744", "O 0.611 3.157 -0.075", "H -2.426 -4.087 0.524", "H -1.319 -3.991 -1.589", "H -0.046 -4.329 0.411", "H 0.041 0.985 -3.330", "H -1.599 -0.774 -3.494", "H -2.118 1.276 -2.304", "H 1.160 2.417 -0.423", "H 2.390 0.602 1.027", "H 2.159 -0.457 2.311", "H -0.060 2.345 1.406", "H 3.009 0.968 2.568", "H -2.633 -0.129 1.177", "H -0.802 1.063 1.904", "H 2.641 0.773 -1.496", "H 1.248 0.315 -0.946", "H -0.046 3.331 -0.767", "H 1.328 1.017 2.263"]}, "run_times": ["search by a learned potential (OrbMol-v2) plus a model of solvation (28 atoms): 817 s on 32 vCPUs (AMD EPYC).", "convergence of saddles, with the descents to their ends, by B3LYP-D4 in C-PCM water, in PySCF, 2 runs (28 atoms): 494 to 1,881 s each on 8 vCPUs (AMD EPYC).", "relaxation of the lowest candidates by B3LYP-D4 in C-PCM water, in PySCF, 3 runs (28 atoms): 331 to 480 s each on 8 vCPUs (AMD EPYC).", "vibrations by B3LYP-D4 in C-PCM water, in PySCF, 5 runs (28 atoms): 540 to 671 s each on 32 vCPUs (AMD EPYC, Intel Xeon).", "search by a learned potential (OrbMol-v2) plus a model of solvation, 3 runs (11 to 17 atoms): 17 to 508 s each on 16 vCPUs (AMD EPYC, Intel Xeon).", "relaxation of the lowest candidates by B3LYP-D4 in C-PCM water, in PySCF, 5 runs (3 to 17 atoms): 17 to 227 s each on 4 vCPUs (AMD EPYC).", "vibrations by B3LYP-D4 in C-PCM water, in PySCF, 4 runs (3 to 12 atoms): 7 to 282 s each on 4 vCPUs (AMD EPYC).", "vibrations by B3LYP-D4 in C-PCM water, in PySCF (17 atoms): 131 s on 16 vCPUs (Intel Xeon).", "search by a learned potential (OrbMol-v2) plus a model of solvation, 2 runs (3 to 4 atoms): 10 to 60 s each on 4 vCPUs (AMD EPYC).", "def2-TZVPD single points in PySCF, in four functionals in SMD water, and in ωB97M-V also in C-PCM and a vacuum, 10 runs (3 to 28 atoms): 18 to 1,418 s each on 4 vCPUs (AMD EPYC)."]}